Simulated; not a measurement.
{"formula": "MgFeCrO4", "space_group": "Imma", "property": "orbital make-up of the electronic states", "method": {"name": "r²SCAN+U (U = 2.5 eV on Fe and 1 eV on Cr), with Löwdin's projections of the states", "program": "our DFT code", "known_error": "In our tests on eleven compounds of Cr to Ni, VASP's U, which acts on other orbitals than our DFT code's, gave the d states 1 to 9 points more of the valence edge, in one made the lowest empty state another band's, and moved the d states' centre up by up to 0.4 eV and the anion's p down by up to 0.6 in the five where those were compared, while another choice of orbitals often changes a share by 10 to 60% of itself."}, "notes": ["Our DFT code projects the states on free atoms' orbitals, made orthogonal by Löwdin's method, and our own script averages over energy, so counts and shares are approximate.", "A shell's centre is the mean energy of the middle 80% of its filled states, over all its element's atoms, and its marks are the means around their 10% and 90% points. Its count includes its share of the bonds, so a formally empty shell has one too.", "What a shell has below the lowest energy that is counted, as in the 2s bands of N, O and F, is left out, so its count can be short.", "Energies are from the valence-band top, and states are counted down to −12 eV. A shell may have gaps between its marks, so its centre is a mean and needn't be a level. Weight in a distant band can pull a mark far out, and the centre too.", "The U lowers the filled states of the shell that it acts on and raises the empty ones, so these figures depend on its size.", "The shares of the highest filled and the lowest empty state are means over any states that are degenerate with them. Those within 0.3 eV can differ, since a flatter band nearby can outweigh that state.", "The rest of the states lies in shells that aren't named, such as most elements' outer s, or in no orbital, as between the atoms. Most metals' empty p shells aren't projected on, so their neighbours' counts and shares take in part of that weight.", "The remaining notes are on the crystal's structure and ground state.", "In our tests on oxides, the gap in r²SCAN with a U missed measured ones by 0.5 eV on average, and was about as often too wide as too narrow.", "r²SCAN+U can choose the wrong magnetic order, or give one to a crystal that really has none."], "structure": {"cell": {"a": 5.944, "b": 5.956, "c": 8.386}, "sites": [["Mg", "4e", 0, 0.25, 0.6267], ["Fe", "4c", 0.25, 0.25, 0.25], ["Cr", "4a", 0, 0, 0], ["O", "8h", 0, 0.0192, 0.2378], ["O", "8i", 0.2257, 0.25, 0.0076]], "relaxed_in": "r²SCAN+U (U = 2.5 eV on Fe and 1 eV on Cr)", "starting_structure": "a calculated one from the Materials Project"}, "values": {"filled_shells": {"Fe 3d": {"electrons_per_atom": 5.6, "centre_eV": -6.36, "lower_mark_eV": -7.6, "upper_mark_eV": -2.5}, "Cr 3d": {"electrons_per_atom": 4.1, "centre_eV": -2.38, "lower_mark_eV": -5.5, "upper_mark_eV": -0.5}, "O 2p": {"electrons_per_atom": 5.2, "centre_eV": -3.61, "lower_mark_eV": -5.8, "upper_mark_eV": -1.5}}, "shares_within_0.3_eV_of_the_valence_band_top_percent": {"Cr 3d": 59, "O 2p": 35, "Fe 3d": 1, "the rest": 4}, "shares_within_0.3_eV_of_the_conduction_band_bottom_percent": {"Fe 3d": 90, "O 2p": 6, "Cr 3d": 2, "the rest": 2}, "shares_of_the_highest_filled_state_percent": {"Cr 3d": 57, "O 2p": 40, "the rest": 3}, "shares_of_the_lowest_empty_state_percent": {"Fe 3d": 93, "O 2p": 4, "the rest": 3}, "other_spins_edge_below_the_valence_band_top_eV": 0.54, "other_spins_edge_above_the_conduction_band_bottom_eV": 1.93, "top_and_bottom_have_opposite_spins": false}, "ground_state": {"method": "r²SCAN+U", "program": "our DFT code", "energy_above_hull_meV_per_atom": 21, "magnetic_order": "ferrimagnetic"}, "run_times": {"this_property": ["Our DFT code, r²SCAN+U single point with density of states (14 atoms, 6×6×6 k-mesh, 13×13×13 k-mesh for the density of states, spin-polarised): 48 s on 16 vCPUs (AMD EPYC)."]}}